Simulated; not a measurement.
{"formula": "CoNiZnSn", "space_group": "F-43m", "property": "plasma frequency and Fermi velocity", "method": {"name": "r²SCAN", "program": "The DFT code and BoltzTraP2 26.3.1", "known_error": "In our tests on 28 metals, its plasma frequencies missed the measured ones by 13% in the median and were mostly too high, most of all in the magnets Fe and FeSn, at 1.7 and 2.6 times the measured."}, "notes": ["BoltzTraP2 interpolated the bands from 145 irreducible k-points. The sums over the Fermi surface are at 300 K, without spin–orbit coupling. The plasma frequency is Drude's, unscreened. All electrons are taken to have one mean free path λ, which isn't calculated. Correlations that make electrons heavier are left out.", "These are the figures of the magnetic order that is given, and can change much with that order.", "The remaining notes are on the crystal's structure and ground state.", "r²SCAN puts the magnetic metals Cr, Fe and Co too low in energy beside many of their compounds, so one that has been made can seem unstable, most of all where that element is among its competing phases.", "r²SCAN can give a metal moments that are too large, or that the real one lacks, and can choose the wrong order."], "values": {"plasma_frequency_eV": 6.2, "rms_fermi_velocity_1e5_m_per_s": 8.79, "resistivity_times_mean_free_path_1e-16_ohm_m2": 11.8, "spin_polarisation_of_current_percent": 64}, "structure": {"cell": {"a": 6.006}, "sites": [["Co", "4a", 0, 0, 0], ["Ni", "4b", 0.5, 0.5, 0.5], ["Zn", "4c", 0.25, 0.25, 0.25], ["Sn", "4d", 0.75, 0.75, 0.75]], "relaxed_in": "r²SCAN", "starting_structure": "a calculated one from the Alexandria database"}, "ground_state": {"method": "r²SCAN", "program": "dft", "energy_above_hull_meV_per_atom": 98, "magnetic_order": "ferromagnetic"}, "notes_on_the_results": {"notes": ["The mean plasma frequency is 5.61 eV for the majority spin and 2.64 eV for the minority spin, which add in squares. In these sums the two spins have 0.14 and 0.11 states per eV and atom, with root-mean-square velocities of 10.7 and 5.61 × 10⁵ m/s. With one relaxation time, the current's spin polarisation is 64%, in favour of the majority spin."]}, "run_times": {"this_property": ["r²SCAN single point with band energies, 3 runs (4 atoms, 16×16×16 k-mesh, spin-polarised): from 15 s (bands at 145 k-points) to 76 s (bands at 320 k-points) on 4 vCPUs, summing to 2.2 min.", "BoltzTraP2, band interpolation and Boltzmann transport, 2 runs (4 atoms, 7 bands): 16 s (56 irreducible k-points) and 17 s (145 irreducible k-points) on 4 vCPUs (AMD EPYC).", "Together these used 11 vCPU-minutes."]}}